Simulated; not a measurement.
{"formula": "ZnB12O14(OH)10", "space_group": "P2_1/c", "property": "an insulator's gap by GW with its levels iterated, and r²SCAN's screening held", "method": {"name": "evGW₀, starting from the crystal as relaxed in r²SCAN+rVV10", "program": "VASP 6.6.1; our DFT code", "as_run": ["evGW₀, by VASP on top of our DFT code's G₀W₀, on the structure that r²SCAN+rVV10 relaxed in our DFT code, without spin–orbit coupling or phonons. The levels in G are iterated, while the orbitals and the screening stay r²SCAN's. G₀W₀'s gap includes the effect of the self-energy's off-diagonal terms."], "by_quantity": ["band gap, least direct gap: evGW₀"], "in_general": "The quasiparticle levels are put back into the Green's function until they reproduce themselves, while the orbitals and the screening stay r²SCAN's. That suits s and p semiconductors, and fails where r²SCAN's bands are poor. Spin–orbit coupling and phonons are left out. On nine simple solids it missed measured gaps, with phonons' effect removed, by 0.1 eV on average and 0.4 at worst. Those tests extrapolated the basis, where this calculation takes our DFT code's correction for it, and their errors needn't hold where compact d or f levels form a band edge. None of these tests had the self-energy's off-diagonal terms. Our DFT code calculates the first step and VASP the further cycles. Our own scripts extrapolate the first step in k-points, apply our DFT code's correction for the incomplete basis and the effect of its off-diagonal terms, add the cycles' change, and interpolate onto denser bands."}, "caution": "Some of these results are doubtful; see the notes after them.", "structure": {"cell": {"a": 11.416, "b": 8.519, "c": 8.615, "beta": 102.65}, "sites": [["Zn", "2a", 0, 0, 0], ["H", "4e", 0.1827, 0.117, 0.3492], ["H", "4e", 0.2093, 0.6421, 0.5066], ["H", "4e", 0.2659, 0.5925, 0.0693], ["H", "4e", 0.3235, 0.2252, 0.7043], ["H", "4e", 0.41, 0.0988, 0.9317], ["B", "4e", 0.0201, 0.247, 0.7511], ["B", "4e", 0.0861, 0.5184, 0.2037], ["B", "4e", 0.1471, 0.2039, 0.557], ["B", "4e", 0.2825, 0.0396, 0.14], ["B", "4e", 0.3512, 0.6011, 0.897], ["B", "4e", 0.4745, 0.5987, 0.7077], ["O", "4e", 0.0106, 0.0775, 0.7678], ["O", "4e", 0.0495, 0.2133, 0.1], ["O", "4e", 0.0842, 0.6762, 0.222], ["O", "4e", 0.1309, 0.202, 0.3812], ["O", "4e", 0.1606, 0.455, 0.116], ["O", "4e", 0.1864, 0.5353, 0.5252], ["O", "4e", 0.2653, 0.2142, 0.1194], ["O", "4e", 0.2751, 0.0033, 0.3042], ["O", "4e", 0.3293, 0.6539, 0.0373], ["O", "4e", 0.3985, 0.0006, 0.1103], ["O", "4e", 0.4196, 0.1422, 0.8295], ["O", "4e", 0.4514, 0.8464, 0.3483]], "relaxed_in": "r²SCAN+rVV10", "starting_structure": "a measured one from the Crystallography Open Database"}, "values": {"band_gap_by_evGW₀_in_eV": 10.09, "least_direct_gap_by_evGW₀_in_eV": 10.09}, "notes_on_the_results": {"notes": ["evGW₀, by VASP on top of our DFT code's G₀W₀, on the structure that r²SCAN+rVV10 relaxed in our DFT code, without spin–orbit coupling or phonons. The levels in G are iterated, while the orbitals and the screening stay r²SCAN's. G₀W₀'s gap includes the effect of the self-energy's off-diagonal terms.", "Band gap by evGW₀: 10.09 eV, direct, at Γ. Other k-points, in another valley or along a flat band, lie so near an edge in energy that whether the gap is direct is too close to tell. Taken at face value, the valence band is about as high at the zone-boundary point k = (0.5, 0, 0) as at Γ. Here k is in the reciprocal axes of the conventional cell.", "Between the two edge states r²SCAN gives a gap of 6.51 eV, one step of GW from it gives 9.69 and evGW₀ gives 10.09.", "One step keeps only the share Z of the correction, 0.82 at the top and 0.88 at the bottom.", "Convergence: the first step is our DFT code's, extrapolated in its k-mesh, and with that program's own correction for its incomplete basis, which VASP's cycles lack. The first step also has the self-energy's off-diagonal terms, which let the bands mix and change its gap by −0.18 eV. The cycles lack those too. What the cycles add to it is VASP's, on 2 k-points with the screening cut off at 100 eV. The numerical error is about ±0.34 eV, its largest part from the first step. That error's share from the basis isn't measured for this crystal, but is taken as 40% of G₀W₀'s correction for it, and at least 0.25 eV, with more for the cycles.", "The compact d levels of Zn converge very slowly with the basis in GW, so where they form a band edge, the gap rests on our DFT code's correction for that basis, and may be off by a few tenths of an eV. But its accuracy isn't established for Zn, where the error may be larger. Where r²SCAN mixes Zn's filled 3d levels into the valence top, the off-diagonal terms can undo part of that and raise the top, though no second code has checked by how much. The weights Z, the gaps between the same states and any remark on the bands' order are for the states before they mix.", "The self-energy's off-diagonal terms, which G₀W₀ usually leaves out, are included here. They change its band gap by −0.18 eV, and that figure may be off by an amount that isn't measured for this crystal."], "on_the_method": {"caveats": ["The compact d levels of Zn converge very slowly with the basis in GW, so where they form a band edge, the gap rests on our DFT code's correction for that basis, and may be off by a few tenths of an eV. But its accuracy isn't established for Zn, where the error may be larger.", "The self-energy's off-diagonal terms, which G₀W₀ usually leaves out, are included here. They change its band gap by −0.18 eV, and that figure may be off by an amount that isn't measured for this crystal.", "The numerical error is about ±0.34 eV, its largest part from the first step. That error's share from the basis isn't measured for this crystal, but is taken as 40% of G₀W₀'s correction for it, and at least 0.25 eV, with more for the cycles."], "uncertainty_of_the_calculation": {"band gap": "0.34 eV"}}}, "run_times": {"this_calculation": ["Our DFT code, G₀W₀@r²SCAN quasiparticle energies with their ground state (94 atoms, 4 k-points, 2,058 bands, 100 eV screening cutoff): 2.1 min on 16 vCPUs (Intel Xeon).", "Our DFT code, G₀W₀@r²SCAN quasiparticle energies with their ground state (94 atoms, 8 k-points, 2,058 bands, 100 eV screening cutoff): 1.8 min on 60 vCPUs (AMD EPYC).", "Our DFT code, G₀W₀@r²SCAN quasiparticle energies without the basis correction, with their ground state (94 atoms, 8 k-points, 2,058 bands, 100 eV screening cutoff): 1.9 min on 16 vCPUs (Intel Xeon).", "Our DFT code, G₀W₀@r²SCAN quasiparticle energies with the basis correction, with their ground state (94 atoms, 8 k-points, 1,209 bands, 100 eV screening cutoff): 1.9 min on 16 vCPUs (Intel Xeon).", "Our DFT code, G₀W₀@r²SCAN quasiparticle energies with the basis correction and off-diagonal terms, with their ground state (94 atoms, 8 k-points, 1,209 bands, 100 eV screening cutoff): 2.5 min on 16 vCPUs (Intel Xeon).", "Our DFT code, r²SCAN+rVV10 single point with band energies (94 atoms, 12 k-points, bands at 1 k-point): 26 s on 16 vCPUs (Intel Xeon)."]}}